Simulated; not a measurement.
{"formula": "FeCl3", "space_group": "P312", "property": "relaxed structure and formation energy", "method": {"name": "r²SCAN+U+rVV10 (U = 2.5 eV on Fe)", "program": "dft", "known_error": "On oxides and halides with a U in our tests, it missed measured formation enthalpies by 0.03 eV per atom and volumes by 2% on average. Its competing phases and elements may have used any of our builds. Put on one zero, their energies agreed within 0.13 meV per atom in nine of ten, but about one magnetic run in fifty ended in another state."}, "notes": ["The hull is built from a list of measured and predicted phases of these elements, in the same method. Most of those were relaxed by a learned potential and then loosely by DFT, which in a few left the potential's cell as it was.", "The energies of the metals with a U, and of O₂, F₂ and Cl₂, each have a shift that is fitted to measured formation enthalpies.", "A label such as Fe1 counts that element's sites, in the structure's order.", "The formation energy is relative to Fe's fitted energy and Cl₂'s fitted energy.", "Its gap is called direct or indirect in the zone of the magnetic cell, which is twice as large as the crystal's primitive cell and folds its bands.", "In our tests on five chlorides and bromides, the gap in r²SCAN with a U was up to 1.5 eV too narrow.", "r²SCAN+U+rVV10 can choose the wrong magnetic order, or give one to a crystal that really has none."], "structure": {"cell": {"a": 6.067, "c": 17.413}, "sites": [["Fe", "1a", 0, 0, 0], ["Fe", "1c", "1/3", "2/3", 0], ["Fe", "2g", 0, 0, 0.3324], ["Fe", "2i", "2/3", "1/3", 0.3326], ["Cl", "6l", 0.0219, 0.3336, 0.0785], ["Cl", "6l", 0.3331, 0.0199, 0.4107], ["Cl", "6l", 0.3337, 0.0225, 0.7462]], "relaxed_in": "r²SCAN+U+rVV10 (U = 2.5 eV on Fe)", "before_relaxation": {"source": "a calculated one from the Open Quantum Materials Database", "space_group": "P312", "cell": {"a": 6.083, "c": 17.596}, "sites": [["Fe", "1a", 0, 0, 0], ["Fe", "1c", "1/3", "2/3", 0], ["Fe", "2g", 0, 0, 0.333], ["Fe", "2i", "2/3", "1/3", 0.3357], ["Cl", "6l", 0.0276, 0.3333, 0.0784], ["Cl", "6l", 0.3319, 0.0209, 0.4119], ["Cl", "6l", 0.3346, 0.0241, 0.7437]]}}, "values": {"formation_energy_eV_per_atom": -1.054, "energy_above_hull_meV_per_atom": 0, "band_gap_eV": 2.16, "gap_is_direct": false, "least_direct_gap_eV": 2.21, "density_g_per_cm3": 2.91, "volume_Å3_per_atom": 23.13, "magnetic_order": "antiferromagnetic", "kind_of_order_is_decided_in_this_method": true, "net_moment_μB_per_formula_unit": 0.0, "dimensions_of_bonding": 2, "is_polar": false, "nearest_neighbours_Å": {"Fe–Cl": 2.39}, "neighbours": {"Fe1, Fe2, Fe3 and Fe4": "6 Cl at 2.39 Å [FeCl₆ octahedron, angles 86 to 94°]", "Cl1, Cl2 and Cl3": "2 Fe at 2.39 Å (94° apart)"}, "shortest_distances_of_other_pairs_Å": {"Fe–Fe": 3.5}, "lowest_mixture_of_other_formulas": [{"formula": "Fe3Cl8", "space_group": "C2/m", "share_of_atoms": 0.917, "formation_energy_eV_per_atom": -1.045, "structure_is_from": "OQMD"}, {"formula": "Cl2", "share_of_atoms": 0.083}], "energy_above_that_mixture_meV_per_atom": -96}, "measured": ["Measured on FeCl3 (molysite, R-3): density 2.904 g/cm³.", "Measured on FeCl3 (R-3): density 2.9 g/cm³ (given as specific gravity).", "Measured on FeCl3 (R-3): formation enthalpy -399.4 kJ/mol (298.15 K, quoted from published thermochemical data).", "Measured on FeCl3 (molysite, R-3): formation enthalpy -399.5 kJ/mol (298.15 K).", "Measured on FeCl3 (R-3): formation enthalpy -399.49 kJ/mol (298.15 K).", "Measured on FeCl3 (R-3): volume 23.04 Å³/atom (diffraction)."], "notes_on_the_results": {"notes": ["DFT reaches this structure both by itself and after a learned potential has taken the relaxation's first steps. No distortion of lower symmetry was looked for, except any that an order of spins or orbitals brings, so the crystal may be unstable against one.", "Through its 6 Cl, each Fe shares edges with 3 Fe.", "The strongest bonds, judged by their lengths, form layers, and the shortest contact between those is Cl–Cl at 3.58 Å.", "Another structure of this formula, a measured one (COD 9012000) in space group R-3, is level with the crystal, and has nearly the same volume.", "Occupations of the d shells' natural orbitals, out of 1 for each spin, with U = 2.5 eV on Fe: Fe1, majority 1.00 × 5 and minority 0.34 × 2, 0.08 × 2, 0.07; Fe2, majority 1.00 × 5 and minority 0.34 × 2, 0.08 × 2, 0.07; Fe3, majority 1.00 × 5 and minority 0.34 × 2, 0.08 × 2, 0.07; Fe4, majority 1.00 × 5 and minority 0.34 × 2, 0.08 × 2, 0.07."]}, "run_times": {"relaxation_and_ground_state": ["The learned potential PET-OMat, first guess at the structure, which DFT may not use (24 atoms): 10 s on 4 vCPUs (AMD EPYC).", "r²SCAN+U+rVV10 single point, 46 runs (spin-polarised): from 8 s (24 atoms, 32 k-points, light settings) to 26 s (48 atoms, 16 k-points, light settings) on 16 vCPUs (AMD EPYC), summing to 12 min.", "r²SCAN+U+rVV10 relaxation, 7 runs (spin-polarised): from 17 s (24 atoms, 32 k-points, 2 steps) to 51 s (48 atoms, 48 k-points, 4 steps) on 16 vCPUs (AMD EPYC), summing to 3.7 min.", "r²SCAN+U+rVV10 single point (24 atoms, 32 k-points, spin-polarised): 85 s on 16 vCPUs (AMD EPYC).", "r²SCAN+U+rVV10 single point (24 atoms, 32 k-points, light settings): 69 s on 4 vCPUs (AMD EPYC).", "r²SCAN+U+rVV10 single point with band energies, 3 runs (48 atoms, 48 k-points, spin-polarised): from 64 s (bands at 14 k-points) to 2.1 min (bands at 27 k-points) on 16 vCPUs (AMD EPYC), summing to 4.2 min.", "Together these used 5.7 vCPU-hours."]}}